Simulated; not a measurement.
{"material": "amorphous SiO₂/largely crystalline HfO₂ with an oxide layer of 50% Tm and 50% Y", "family": "dipole layers between amorphous silica and largely crystalline hafnia", "design": {"dopant": "Y", "codopant": "Tm", "share": 50}, "added_cations_1e14_per_cm2": {"Tm": 3.63, "Y": 3.63}, "method": "Learned potentials made this structure. NEP89 quenched the two films, and PET-MAD relaxed them, and then, with every mass set to 25 u, melted the middle of the stack at 5000 K, held it at 3200 K for 4.5 ps, cooled it to 1400 K in 9 ps and then to 100 K, and relaxed it. r²SCAN in our DFT code at 500 eV (PAW, Γ point, dipole correction) then relaxed it for up to 12 steps, towards 0.12 eV/Å. Atoms tagged 0 stayed where the potentials put them, and those tagged 2 moved as one body. The undoped stacks' and crystalline oxides' values were calculated beforehand in our DFT code, with the same PAW files. A threshold shift is the vacuum step of a blank, which is the same stack with a layer of HfO₂, less this stack's. The learned potential is poor for open 4f shells, so it melted Lu in place of Tm, and only the DFT relaxation tells the two apart. There Tm is trivalent, with its 4f electrons held in the core, so their levels are left out of the gap.", "check_against_measurements": "This method missed its check: for six elements, differences between mean shifts were 0.32 V off, where 0.25 was allowed and predicting no change gives 0.44. That supports a large change's direction, and not its size. The other quantities are unchecked. No measured shift was compared for Tm. Measured with Y alone, in other stacks: −0.14 V for 0.1 nm of its oxide, and −0.22 V for 0.7 nm (Zheng et al., IEEE Transactions on Electron Devices, 2022).", "limits": "There is no silicon channel, gate metal or fixed charge, and the layer was put at the interface by hand. The potentials have no explicit long-range electrostatics. PET-MAD's energies favour large dipoles more than r²SCAN's do, so it probably exaggerates differences between layers. The slab's free faces can set its gap. The melt's height is fixed by an assumed volume for each oxide, which the added thickness mostly repeats.", "note": "This is one small glass. Its step scatters from glass to glass by 0.6 to 1.2 V, depending on the layer, so only the mean of many is a prediction. A state's shares are as our DFT code divides it among the atoms, and another division would give other shares.", "caution": "Some of these results are doubtful; see the notes after them.", "zero_of_the_shifts": "The blank only adds HfO₂ to HfO₂, which should shift nothing, yet its vacuum step lies 0.26 ± 0.05 V from that of the stack with no layer, for an unknown cause. So the zero of these shifts is unsure by about that much, and those from the blank were mostly more negative than the measured ones.", "threshold_shift_of_all_cells_V": {"mean": -0.305, "standard_error": 0.077, "cells": 127, "mean_from_the_stack_with_no_layer": -0.043}, "r2SCAN": {"vacuum_step_hafnia_less_silica_eV": -1.254, "slab_gap_eV": 4.084, "highest_filled_state_shares": {"Si": 0.0, "O": 0.96, "Hf": 0.04, "Tm": 0.0, "Y": 0.0}, "lowest_empty_state_shares": {"Si": 0.0, "O": 0.44, "Hf": 0.55, "Tm": 0.0, "Y": 0.0}, "threshold_shift_V": -0.838, "largest_force_left_eV_per_angstrom": 0.076, "dopants": {"Tm": {"effective_coordination_number": 5.24, "oxygen_bond_angstrom": 2.204, "share_of_its_oxygens_on_Si": 0.5, "share_of_its_oxygens_on_Hf": 0.64}, "Y": {"effective_coordination_number": 4.92, "oxygen_bond_angstrom": 2.245, "share_of_its_oxygens_on_Si": 0.7, "share_of_its_oxygens_on_Hf": 0.39}}, "Si_O_Si_bridges": 37, "oxygens_on_one_Si": 22, "O_O_bonds": 0}, "structure_from_the_learned_potentials": {"cell_angstrom": [10.5, 10.5, 29.0], "elements": "Si O Si Si Si O O O O Si O O Si O O O O O Si O O Si O O Si Si O Si O Si O O O O Si O O Si O Si O O O Si Si O Si Si Si O Si O O O Si O O O O O O O O Si O O O O O Si O O O Hf Hf Hf Hf Hf Hf O Hf O Hf O O O O O Hf Hf O O O O Hf O O O Hf O O O O O Hf O O O O Hf Hf Hf Hf O O O O O O O O Hf O Hf O O O Hf O O O O Hf O O O O Hf O Hf O O Hf O Tm O O O O O Tm O O Y O Y O Y O Tm Y O Tm O", "tags": "11110110001110111110001100100110001001000111100100111100011001000011011112122121111121212221122221111212121121221211221111211221112211222222122211111111111111111111", "positions_angstrom": [[8.754, 9.064, 14.609], [7.781, 0.196, 12.095], [8.999, 6.678, 16.476], [0.867, 7.185, 9.62], [8.864, 7.868, 6.314], [10.327, 2.563, 12.409], [0.826, 5.633, 9.869], [5.533, 2.681, 6.652], [7.373, 4.471, 6.012], [2.384, 2.802, 8.868], [1.55, 8.644, 13.403], [9.185, 3.717, 10.196], [3.608, 7.91, 10.033], [10.433, 10.126, 8.543], [3.862, 9.484, 9.694], [8.488, 1.118, 9.71], [9.854, 7.745, 9.895], [3.464, 1.721, 9.628], [8.302, 7.469, 9.402], [9.747, 3.645, 5.363], [7.304, 3.575, 8.456], [9.928, 2.061, 5.743], [6.375, 5.862, 13.82], [8.123, 7.923, 13.552], [4.35, 5.27, 8.772], [6.373, 3.944, 7.162], [2.059, 7.778, 10.644], [0.784, 9.171, 7.531], [3.167, 4.187, 8.653], [2.833, 4.076, 13.226], [2.469, 2.705, 12.476], [6.188, 0.344, 5.633], [8.029, 0.079, 7.478], [1.421, 7.861, 8.216], [1.205, 2.005, 11.714], [2.064, 2.247, 7.404], [4.922, 0.519, 7.986], [6.23, 2.23, 15.863], [10.311, 8.581, 6.394], [8.949, 4.845, 6.145], [3.718, 6.763, 8.851], [4.389, 4.539, 12.943], [7.656, 10.176, 14.917], [8.549, 4.473, 8.996], [4.481, 0.48, 9.494], [1.906, 10.106, 6.847], [2.13, 1.106, 6.271], [7.352, 1.201, 10.879], [5.07, 1.144, 6.486], [5.334, 5.141, 7.503], [7.95, 6.279, 13.77], [4.468, 7.657, 11.393], [5.824, 0.575, 10.48], [7.943, 5.873, 9.608], [7.746, 10.481, 5.873], [3.649, 1.097, 5.687], [9.071, 6.394, 5.64], [5.149, 4.935, 10.112], [7.79, 2.359, 15.357], [9.815, 1.931, 7.372], [0.899, 1.515, 5.272], [2.562, 2.335, 17.45], [9.45, 4.824, 7.702], [9.256, 0.728, 8.311], [8.181, 7.773, 7.8], [7.981, 8.925, 5.433], [1.836, 5.273, 12.731], [5.375, 1.328, 14.838], [8.751, 1.072, 5.156], [1.063, 10.14, 13.541], [7.281, 8.256, 10.313], [1.268, 2.632, 10.136], [7.798, 9.99, 19.22], [7.085, 9.26, 23.415], [5.604, 9.924, 15.528], [8.835, 6.676, 22.316], [5.332, 1.424, 22.314], [3.407, 5.638, 19.419], [5.333, 6.674, 22.317], [9.34, 7.93, 19.192], [6.274, 4.941, 17.959], [10.199, 0.724, 17.608], [9.188, 2.443, 17.077], [2.369, 5.777, 17.676], [1.832, 0.055, 23.785], [3.758, 9.457, 16.229], [0.088, 5.268, 21.837], [1.737, 6.575, 20.226], [0.084, 9.263, 23.416], [1.833, 6.674, 22.321], [0.08, 0.017, 21.832], [3.691, 0.253, 18.692], [1.666, 1.585, 20.178], [3.581, 0.012, 21.83], [0.084, 4.011, 23.418], [7.084, 2.537, 22.026], [1.831, 2.861, 23.841], [4.619, 4.054, 18.834], [7.112, 8.029, 18.864], [10.311, 6.15, 17.191], [10.455, 3.592, 18.188], [8.835, 8.112, 23.843], [1.513, 8.349, 17.021], [5.333, 0.053, 23.786], [6.017, 0.274, 18.946], [0.084, 7.793, 22.026], [7.722, 3.643, 17.9], [5.01, 6.138, 16.749], [8.831, 0.054, 23.79], [3.384, 9.276, 19.952], [8.835, 1.425, 22.316], [3.584, 9.26, 23.414], [0.729, 7.376, 18.62], [1.833, 8.114, 23.844], [5.235, 1.647, 20.164], [8.482, 5.489, 12.481], [7.085, 0.01, 21.83], [3.583, 7.787, 22.028], [1.592, 0.488, 14.773], [6.224, 9.024, 17.37], [5.653, 3.738, 16.104], [4.756, 5.203, 14.963], [0.083, 2.545, 22.023], [3.434, 2.363, 19.247], [10.36, 2.989, 15.644], [7.084, 7.787, 22.027], [8.83, 5.303, 23.788], [3.35, 7.568, 16.708], [9.286, 1.779, 20.145], [1.38, 9.228, 19.485], [5.334, 2.861, 23.84], [3.58, 5.26, 21.834], [0.336, 3.128, 20.018], [3.437, 6.733, 14.823], [7.081, 5.261, 21.832], [3.582, 2.538, 22.027], [5.331, 5.302, 23.79], [3.582, 4.009, 23.418], [8.835, 2.862, 23.843], [1.831, 1.426, 22.312], [5.449, 9.078, 19.944], [5.334, 8.112, 23.841], [7.084, 4.009, 23.416], [1.833, 5.304, 23.797], [9.902, 10.274, 19.538], [6.199, 1.3, 17.21], [7.198, 2.577, 11.738], [5.937, 6.352, 19.475], [5.32, 8.897, 13.927], [9.878, 10.033, 13.856], [8.701, 1.527, 13.563], [7.668, 6.57, 17.43], [1.225, 0.418, 12.07], [6.297, 9.005, 12.027], [2.914, 4.059, 14.873], [1.882, 0.195, 16.86], [8.705, 5.825, 15.116], [6.39, 4.617, 11.69], [2.23, 3.979, 19.805], [1.46, 3.999, 16.606], [10.373, 4.724, 11.566], [3.607, 7.659, 18.786], [2.852, 7.235, 12.841], [9.197, 8.229, 15.92]]}, "structure_after_r2SCAN": {"cell_angstrom": [10.5, 10.5, 29.0], "elements": "Si O Si Si Si O O O O Si O O Si O O O O O Si O O Si O O Si Si O Si O Si O O O O Si O O Si O Si O O O Si Si O Si Si Si O Si O O O Si O O O O O O O O Si O O O O O Si O O O Hf Hf Hf Hf Hf Hf O Hf O Hf O O O O O Hf Hf O O O O Hf O O O Hf O O O O O Hf O O O O Hf Hf Hf Hf O O O O O O O O Hf O Hf O O O Hf O O O O Hf O O O O Hf O Hf O O Hf O Tm O O O O O Tm O O Y O Y O Y O Tm Y O Tm O", "tags": "11110110001110111110001100100110001001000111100100111100011001000011011112122121111121212221122221111212121121221211221111211221112211222222122211111111111111111111", "positions_angstrom": [[9.121, 9.235, 14.361], [7.773, 0.142, 11.993], [9.441, 6.969, 16.306], [0.885, 7.161, 9.597], [8.864, 7.868, 6.314], [10.573, 2.465, 12.383], [0.895, 5.604, 9.798], [5.533, 2.681, 6.652], [7.373, 4.471, 6.012], [2.384, 2.802, 8.868], [1.76, 8.715, 13.416], [9.148, 3.756, 10.24], [3.614, 7.936, 9.996], [10.433, 10.126, 8.543], [3.802, 9.5, 9.631], [8.486, 1.141, 9.683], [9.87, 7.694, 9.876], [3.433, 1.708, 9.626], [8.319, 7.45, 9.39], [9.747, 3.645, 5.363], [7.304, 3.575, 8.456], [9.928, 2.061, 5.743], [6.678, 6.105, 13.49], [8.46, 8.069, 13.37], [4.35, 5.27, 8.772], [6.373, 3.944, 7.162], [2.067, 7.766, 10.624], [0.784, 9.171, 7.531], [3.167, 4.187, 8.653], [3.167, 4.118, 13.125], [2.754, 2.74, 12.397], [6.188, 0.344, 5.633], [8.029, 0.079, 7.478], [1.421, 7.861, 8.216], [1.476, 2.0, 11.691], [2.064, 2.247, 7.404], [4.922, 0.519, 7.986], [6.762, 2.572, 15.65], [10.311, 8.581, 6.394], [8.949, 4.845, 6.145], [3.718, 6.763, 8.851], [4.667, 4.687, 12.753], [8.093, 10.39, 14.751], [8.559, 4.465, 8.986], [4.456, 0.477, 9.482], [1.906, 10.106, 6.847], [2.13, 1.106, 6.271], [7.32, 1.176, 10.827], [5.07, 1.144, 6.486], [5.334, 5.141, 7.503], [8.278, 6.434, 13.615], [4.496, 7.736, 11.354], [5.792, 0.591, 10.45], [7.914, 5.859, 9.586], [7.746, 10.481, 5.873], [3.649, 1.097, 5.687], [9.071, 6.394, 5.64], [5.192, 4.943, 10.082], [8.332, 2.657, 15.182], [9.815, 1.931, 7.372], [0.899, 1.515, 5.272], [3.056, 2.753, 17.253], [9.45, 4.824, 7.702], [9.256, 0.728, 8.311], [8.181, 7.773, 7.8], [7.981, 8.925, 5.433], [2.03, 5.217, 12.684], [6.031, 1.656, 14.535], [8.751, 1.072, 5.156], [1.349, 10.243, 13.416], [7.299, 8.225, 10.299], [1.313, 2.712, 10.15], [8.353, 10.398, 18.974], [7.698, 9.83, 23.124], [6.088, 10.287, 15.467], [9.448, 7.246, 22.025], [5.945, 1.994, 22.023], [4.062, 6.173, 19.178], [5.946, 7.244, 22.026], [9.908, 8.323, 19.033], [6.78, 5.355, 17.671], [10.704, 1.192, 17.364], [9.75, 2.91, 16.798], [2.904, 6.311, 17.474], [2.444, 0.625, 23.494], [4.218, 9.947, 16.089], [0.701, 5.838, 21.546], [2.42, 7.239, 19.957], [0.697, 9.833, 23.125], [2.446, 7.244, 22.03], [0.693, 0.587, 21.541], [4.313, 0.718, 18.543], [2.24, 2.104, 19.914], [4.194, 0.582, 21.539], [0.697, 4.581, 23.127], [7.697, 3.107, 21.735], [2.444, 3.431, 23.55], [5.126, 4.513, 18.506], [7.629, 8.463, 18.737], [10.822, 6.514, 16.948], [10.941, 4.075, 17.973], [9.448, 8.682, 23.552], [1.998, 8.726, 16.678], [5.946, 0.623, 23.496], [6.559, 0.725, 18.798], [0.697, 8.363, 21.735], [8.208, 4.046, 17.602], [5.54, 6.508, 16.416], [9.444, 0.624, 23.5], [3.915, 9.681, 19.686], [9.448, 1.995, 22.024], [4.197, 9.83, 23.123], [1.282, 7.829, 18.322], [2.446, 8.684, 23.553], [5.861, 2.208, 19.899], [8.865, 5.557, 12.418], [7.698, 0.58, 21.539], [4.196, 8.357, 21.738], [1.868, 0.652, 14.601], [6.735, 9.393, 17.224], [6.17, 4.075, 15.839], [5.129, 5.447, 14.731], [0.696, 3.115, 21.732], [3.991, 2.84, 18.988], [10.924, 3.562, 15.446], [7.697, 8.357, 21.736], [9.443, 5.873, 23.496], [3.852, 7.994, 16.382], [9.862, 2.28, 19.906], [1.93, 9.778, 19.031], [5.946, 3.431, 23.549], [4.192, 5.83, 21.543], [0.93, 3.664, 19.763], [3.714, 6.888, 14.644], [7.694, 5.831, 21.541], [4.195, 3.108, 21.736], [5.944, 5.872, 23.499], [4.195, 4.579, 23.126], [9.448, 3.432, 23.552], [2.444, 1.996, 22.021], [6.0, 9.526, 19.794], [5.947, 8.682, 23.55], [7.696, 4.579, 23.124], [2.446, 5.874, 23.506], [10.446, 10.762, 19.304], [6.626, 1.634, 16.974], [7.263, 2.557, 11.69], [6.291, 6.767, 19.276], [5.762, 8.98, 14.086], [10.165, 10.191, 13.526], [8.751, 1.566, 13.34], [8.195, 6.961, 17.371], [1.643, 0.412, 11.914], [6.375, 8.925, 12.06], [3.383, 4.18, 14.751], [2.339, 0.593, 16.683], [8.907, 6.056, 15.052], [6.666, 4.692, 11.484], [2.793, 4.521, 19.532], [1.979, 4.511, 16.475], [10.613, 4.595, 11.512], [4.218, 8.189, 18.415], [2.883, 7.203, 12.734], [9.651, 8.468, 15.668]]}, "notes_on_the_results": {"known_limit": "Where our DFT code holds a lanthanide's 4f shell in the core, it uses pslibrary's PAW files with an added f projector. That projector was set by agreement with VASP, so a repeat in VASP isn't wholly independent. "}, "run_times": ["melt and quench of 2 cells with the learned potential PET-MAD, 64 runs (164 atoms): 2,358 to 5,002 s each on 4 vCPUs (AMD EPYC, Intel Xeon).", "r²SCAN relaxation in our DFT code, 128 runs (164 atoms): 153 to 1,364 s each on 16 vCPUs (AMD EPYC, Intel Xeon).", "HSE06 single point in our DFT code, 4 runs (164 atoms): 832 to 1,126 s each on 16 vCPUs (AMD EPYC, Intel Xeon)."]}